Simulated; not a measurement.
{"formula": "La4C5Cl2", "space_group": "C2/m", "property": "plasma frequency and Fermi velocity", "method": {"name": "r²SCAN", "program": "The DFT code and BoltzTraP2 26.3.1", "known_error": "In our tests on 28 metals, its plasma frequencies missed the measured ones by 13% in the median and were mostly too high, most of all in the magnets Fe and FeSn, at 1.7 and 2.6 times the measured."}, "notes": ["BoltzTraP2 interpolated the bands from 2594 irreducible k-points. The sums over the Fermi surface are at 300 K, without spin–orbit coupling. The plasma frequency is Drude's, unscreened. All electrons are taken to have one mean free path λ, which isn't calculated. Correlations that make electrons heavier are left out."], "structure": {"cell": {"a": 22.641, "b": 3.959, "c": 10.251, "beta": 95.46}, "sites": [["La", "4i", 0.0463, 0, 0.1482], ["La", "4i", 0.1754, 0, 0.5248], ["La", "4i", 0.2752, 0, 0.8333], ["La", "4i", 0.3824, 0, 0.1459], ["C", "4i", 0.1446, 0, 0.0457], ["C", "4i", 0.1899, 0, 0.976], ["C", "4i", 0.2514, 0, 0.3691], ["C", "4i", 0.2964, 0, 0.2958], ["C", "4i", 0.476, 0, 0.0335], ["Cl", "4i", 0.0574, 0, 0.6656], ["Cl", "4i", 0.3957, 0, 0.6531]], "relaxed_in": "r²SCAN", "starting_structure": "a calculated one from the Materials Project"}, "values": {"plasma_frequency_eV": 2.71, "rms_fermi_velocity_1e5_m_per_s": 4.0, "resistivity_times_mean_free_path_1e-16_ohm_m2": 29.9, "lowest_plasma_frequency_eV": 2.16, "highest_plasma_frequency_eV": 2.95, "resistivity_times_mean_free_path_along_best_axis_1e-16_ohm_m2": 25.5, "resistivity_times_mean_free_path_along_worst_axis_1e-16_ohm_m2": 44.0}, "ground_state": {"method": "r²SCAN", "program": "dft", "energy_above_hull_meV_per_atom": 13, "magnetic_order": "none"}, "notes_on_the_results": {"notes": ["The plasma frequency is 2.95 eV at 17° from [10−1], 2.94 along b and 2.16 at 24° from [101], with a root mean square of 2.71. On their own k-mesh, these sums have 0.36 states per eV and atom at the Fermi level.", "The resistivity times λ is 25.5 × 10⁻¹⁶ Ω m² at 17° from [10−1], 26.0 along b and 44.0 at 24° from [101], with a harmonic mean of 29.9."]}, "run_times": {"this_property": ["r²SCAN single point with band energies, 11 runs (22 atoms, 120 k-points): from 28 s (bands at 60 k-points) to 2.0 min (bands at 1,026 k-points) on 16 vCPUs (AMD EPYC), summing to 14 min.", "BoltzTraP2, band interpolation and Boltzmann transport, 5 runs (22 atoms): from 3 s (9 bands, 157 irreducible k-points) to 31 s (9 bands, 2,594 irreducible k-points) on 4 vCPUs (AMD EPYC), summing to 50 s.", "Together these used 3.9 vCPU-hours."]}}